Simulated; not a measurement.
{"film": "amorphous InGaZnO₄", "defect": "one H in an oxygen vacancy", "method": "Plane-wave PAW DFT in VASP 6.6.1, with the potentials In_d, Ga_d_GW, Zn, O and H, at 450 eV, in a periodic amorphous cell of about 72 metal atoms, made self-consistent at the one k-point (¼, ¼, ¼). Each run begins with a rough one in PBEsol, which in a charged cell gives a BRMIX warning, as it starts from neutral atoms. Every run is a single point at a structure that r²SCAN relaxed in our DFT code, in a cell that a learned potential had quenched. A defect's structure is a minimum from a search about one site. It needn't be the lowest there, nor its charge the stable one. The cell has one defect for about 100 O, and a uniform background cancels any charge. Its O are matched to the perfect film's by the least movement, which also names any vacant site, and a distance from the defect is from the nearest of that site and its H. r²SCAN and LAK are meta-GGAs, and HSE06 is a screened hybrid. A quadrupole coupling, as NMR sees it, is C_Q = eQV_zz/h, where V_zz is the largest principal value in size of the electric field gradient at the nucleus, with the atoms at rest and no spin. η is that tensor's asymmetry, from 0 to 1, and near 1 the sign of C_Q means little. Q is 2.85783 for ²H, −25.58 for ¹⁷O, 772 for ¹¹⁵In, 107 for ⁷¹Ga and 122 for ⁶⁷Zn, in mb (Pyykkö, Mol. Phys. 116, 1328, 2018), the last good to 8%. The cores are frozen, so their polarisation is left out. The atoms described are any H, any hydroxyl's O, the nearest metal to any H on metal and, where electrons are trapped, the nearby metal or pair of metals whose spheres gain most s electrons in r²SCAN. Beside an H, those must also match the metals that hold the electrons in our DFT code. If that leaves no O or no metal, the most changed one is added, which is that within 4 Å whose 1s level the defect moves most, up or down. In, Ga and Zn count as bonded to O within 2.65, 2.35 and 2.5 Å, and to H within 2.45, 2.2 and 2.25, and H to O within 1.3.", "film's_making": "The film is modelled by 8 cubic, periodic and stoichiometric cells of 168 atoms, with no surface and no hydrogen of their own. A learned potential cooled each from a melt, at 10 K/ps from 1,900 to 700 K, at no pressure. r²SCAN relaxed the cells to zero pressure, though a cube keeps a shear stress of about 1 GPa, and aged them: it put a vacancy (neutral, and +2) or a proton at each O, or a hydride beside each metal atom, relaxed, undid that and relaxed again, and kept any form that was over 0.04 eV lower with no O–O or metal–metal bond. A wider search can still find lower ones. A sputtered or ALD film isn't made so, and its structure may differ.", "known_errors": "Against PySCF's r²SCAN with all electrons in 11 small molecules, the gradients at In, Ga and Zn were on average 10 to 12% too small with the usual potentials, and 2 to 4% with semicore ones, which free the next s and p shells. With either they were about 4% too small at O, and 3% too large at H. In four cells of amorphous InGaZnO₄, semicore potentials raised In's by 10%, Ga's by 9% and Zn's by 4%. No value here is corrected for that. In five defects' cells with the usual potentials, a cutoff of 600 eV or four k-points moved an element's in r²SCAN by under 1% on average. No larger cell was tried, and no second code has repeated a film.", "lab_check": "Against seven measured couplings of Zn, Ga and O in crystalline oxides and hydroxides, r²SCAN's median miss was 20%, which misses our bar of 15%, LAK's 20% and HSE06's 18%. r²SCAN's were 20 to 26% too small at three Ga, 43% at the one Zn, and up to 17% too large at three O. With semicore potentials, which we tried afterwards, its median miss was 18%. We found none at In or H, or in a film.", "series": "Quadrupole couplings: single H atoms in oxygen vacancies in amorphous InGaZnO₄", "cell": {"name": "cell 5, site 152", "atoms_with_no_defect": "In24 Ga24 Zn24 O96", "side_Å": 12.84, "film's_density_g/cm³": 5.84}, "charge": "−1", "hydrogen_is": "H on metal", "metals_about_the_vacant_site_in_the_perfect_film": "InGaZn", "atoms_within_4_Å_of_the_defect_or_described_below,_by_their_numbers_in_this_cell,_xyz_in_Å": "the vacant site: 0.37 0.74 -0.12; H 167: 0.00 0.00 0.00; Ga 24: -1.48 -0.19 0.33; In 6: 1.80 0.52 -1.30; Zn 63: 1.72 1.39 1.42; O 150: 0.10 1.05 -2.54; O 146: 0.08 -2.13 1.34; O 124: -2.32 0.70 -1.11; Ga 39: 0.59 -2.58 -0.41; O 86: 2.05 -1.60 -0.87; O 110: -1.84 0.94 1.83; Ga 41: -1.13 2.24 -1.87; O 154: -1.04 -2.36 -1.36; O 166: 0.32 3.02 1.89; O 139: 0.83 0.35 3.04; Ga 33: -1.47 2.76 1.58; O 135: -2.73 -1.46 0.93; O 155: -1.83 3.11 -0.26; O 149: 3.09 -0.25 1.62; In 11: 1.72 -1.61 2.48; O 122: 2.55 2.49 -2.15; O 125: -0.18 3.84 -2.15; Ga 36: -0.97 0.38 3.66; O 115: 3.13 2.96 1.46; In 1: -1.60 -2.66 2.48", "about_this_form": ["In r²SCAN this form's highest filled level lies over the conduction edge or within 0.3 eV of it, so in a larger cell the band may take its electrons.", "Its H is bonded as at charge +1, and metals nearby trap the two further electrons. Except in Ga-rich films with no In, such forms nearly always lie over their site's form at +1 in HSE06, even with the Fermi level at the conduction edge."], "nuclei": [{"nucleus": "²H of atom 167", "is": "an H on metal", "neighbours_(and_how_many_O_each_metal_has)": "Ga at 1.53 Å (3 O), In at 2.28 Å (4 O); nearest O at 2.52 and 2.67 Å", "C_Q_MHz": {"r²SCAN": 0.087, "LAK": 0.09, "HSE06": 0.087}, "η": {"r²SCAN": 0.01, "LAK": 0.02, "HSE06": 0.01}}, {"nucleus": "¹⁷O of atom 146", "is": "the most changed O within 4 Å", "neighbours_(and_how_many_O_each_metal_has)": "Ga at 1.88 Å (4 O), In at 2.06 Å (5 O), In at 2.10 Å (5 O)", "from_the_defect_Å": 2.52, "in_the_perfect_film": "Ga at 1.92 Å (4 O), In at 2.12 Å (5 O), Ga at 2.13 Å (5 O), In at 2.16 Å (5 O)", "moved_from_there_Å": 0.39, "in_the_perfect_film_in_r²SCAN": {"C_Q_MHz": 2.5, "η": 0.29}, "C_Q_MHz": {"r²SCAN": 4.92, "LAK": 4.6, "HSE06": 5.16}, "η": {"r²SCAN": 0.27, "LAK": 0.3, "HSE06": 0.25}}, {"nucleus": "⁷¹Ga of atom 24", "is": "the nearest metal to an H on metal", "neighbours": "O at 1.88, 1.90 and 1.90 Å; H at 1.53 Å; nearest metal Ga at 3.20 Å", "from_the_defect_Å": 1.53, "in_the_perfect_film": "O at 1.89, 1.91, 1.96, 1.98 and 2.13 Å; nearest metal Ga at 3.14 Å", "moved_from_there_Å": 0.3, "in_the_perfect_film_in_r²SCAN": {"C_Q_MHz": -19.6, "η": 0.31}, "C_Q_MHz": {"r²SCAN": -34.1, "LAK": -34.4, "HSE06": -35.5}, "η": {"r²SCAN": 0.24, "LAK": 0.24, "HSE06": 0.23}}, {"nucleus": "¹¹⁵In of atom 6", "is": "a metal with a share of the trapped electrons", "neighbours": "O at 2.18, 2.18, 2.27 and 2.27 Å; H at 2.28 Å; nearest metal Zn at 2.86 Å", "from_the_defect_Å": 1.87, "in_the_perfect_film": "O at 2.09, 2.10, 2.17, 2.18, 2.32 and 2.38 Å; nearest metal Ga at 3.22 Å", "moved_from_there_Å": 0.82, "s_electrons_gained_in_r²SCAN": 0.17, "in_the_perfect_film_in_r²SCAN": {"C_Q_MHz": 270, "η": 0.57}, "C_Q_MHz": {"r²SCAN": 224, "LAK": 230, "HSE06": 244}, "η": {"r²SCAN": 0.22, "LAK": 0.35, "HSE06": 0.32}}, {"nucleus": "⁶⁷Zn of atom 63", "is": "a metal with a share of the trapped electrons", "neighbours": "O at 2.10, 2.12, 2.15 and 2.20 Å; nearest metal In at 2.86 Å", "from_the_defect_Å": 2.15, "in_the_perfect_film": "O at 2.02, 2.06, 2.13, 2.14 and 2.15 Å; nearest metal In at 3.10 Å", "moved_from_there_Å": 0.27, "s_electrons_gained_in_r²SCAN": 0.06, "in_the_perfect_film_in_r²SCAN": {"C_Q_MHz": 4.2, "η": 0.52}, "C_Q_MHz": {"r²SCAN": 13.2, "LAK": 12.7, "HSE06": 12.2}, "η": {"r²SCAN": 0.23, "LAK": 0.24, "HSE06": 0.25}}], "other_atoms_within_4_Å": {"columns": "the atom (and its neighbours), its distance from the defect in Å, C_Q in MHz in the perfect film in r²SCAN, the same here in r²SCAN, LAK and HSE06, and η here in r²SCAN", "rows": ["O 150 (InGa2) 2.46 5.40 6.69 6.32 6.87 0.29", "O 124 (In2Ga2) 2.67 2.73 2.55 2.41 2.65 0.61", "Ga 39 (4 O) 2.67 20.6 -14.0 -14.1 -14.9 0.71", "O 86 (InGaZn) 2.74 5.69 4.43 4.13 4.59 0.71", "O 110 (InGa3) 2.75 2.58 2.53 2.41 2.63 0.41", "Ga 41 (5 O) 2.75 24.6 18.9 18.9 19.5 0.64", "O 154 (InGa2) 2.92 3.62 4.97 4.66 5.18 0.02", "O 166 (InGaZn2) 3.04 -2.99 -3.05 -2.91 -3.27 0.49", "O 139 (In2GaZn) 3.17 -1.72 -2.02 -1.96 -2.06 0.85", "Ga 33 (4 O) 3.22 -19.2 -19.9 -20.1 -20.8 0.43", "O 135 (In3Ga) 3.23 2.11 2.34 2.20 2.43 0.58", "O 155 (InGa2Zn) 3.24 1.45 -1.46 -1.34 -1.54 0.51", "O 149 (InGaZn2) 3.38 -1.90 -2.14 -2.13 -2.24 0.08", "In 11 (5 O) 3.42 126 116 114 120 0.94", "O 122 (In3Ga) 3.45 -1.18 1.93 1.85 2.16 0.69", "O 125 (Ga2Zn2) 3.75 -2.91 -2.76 -2.59 -2.93 0.51", "Ga 36 (5 O) 3.80 -18.1 -17.8 -17.9 -18.4 0.71", "O 115 (In2Zn2) 3.87 2.08 -1.86 -1.79 -1.95 0.58", "In 1 (5 O) 3.97 319 273 267 287 0.21"]}, "run_times": ["r²SCAN ground state, with core levels and field gradients, in VASP, 2 runs (168 atoms): 502 to 617 s each on 16 vCPUs (AMD EPYC).", "LAK ground state, with core levels and field gradients, in VASP (168 atoms): 503 s on 16 vCPUs (Intel Xeon).", "HSE06 ground state, with core levels and field gradients, in VASP (168 atoms): 2,752 s on 16 vCPUs (AMD EPYC)."]}